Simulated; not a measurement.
{"formula": "GeSi3", "space_group": "P-4m2", "property": "a dopant's or impurity's charge states, levels and formation energy", "of": {"defect": "interstitial Au"}, "series": ["Guests between the atoms in GeSi3 (P-4m2)", "Au between the atoms in different crystals"], "results": {"r²SCAN": {"method": {"name": "r²SCAN supercell at one k-point, searched from several starting structures in PBEsol, corrected for its size, and set against HSE06's band edges, with the energies of the states that are stable or nearly so from a larger supercell of 96 atoms at four k-points", "program": "VASP 6.6.1 for the supercells and the alignment of the band edges, and our DFT code for the host's permittivities, gap in HSE06 and competing phases, with our own scripts for the search, the relaxations and the size correction", "known_error": "As it's run here, against 10 measured levels of interstitials (all in Si or Ge), this method was 0.08 eV off on average, or 7% of the gap (18% at worst), where guessing mid-gap is 27% off. Any that it didn't find in the gap (2) count as at its edge. That passed our mark. As it's run here, against 33 measured levels of 4d and 5d metals on a site (21 in Si or Ge), this method was 0.18 eV off on average, or 14% of the gap (35% at worst), and mostly too high, where guessing mid-gap is 26% off. Any that it didn't find in the gap (5) count as at its edge. That passed our mark. For impurities of all sorts it missed our pass mark in Ge, since it lacked over a fifth of the levels and it often mistook the change from one guest to another: 29 levels were 24% of the gap off on average, and mostly too high. The tests of the method as it's run here weren't blind: the calculation, and our rules for which values count, were refined after results on those cases had been seen, though nothing was fitted to them. Formation energies were checked only for 8 interstitial 3d metals in Si, and were 0.43 eV (16%) from measured ones on average, and mostly too low.", "formation_energies": "They are VASP's, all lowered by 0.01 eV, which is our DFT code's difference from it on single points at a charge of +1, each with its own elements. That is because VASP's PAW files here are lighter."}, "values": {"host_band_gap_in_HSE06_eV": 0.92, "stable_charges": [1, 0, -1], "transition_levels": [{"charges": "+1/0", "above_valence_band_eV": 0.74, "below_conduction_band_eV": 0.19}, {"charges": "0/-1", "above_valence_band_eV": 0.9, "below_conduction_band_eV": 0.02}], "formation_energy_with_fermi_level_at_valence_band_top_eV": {"+1": 2.22, "0": 2.96, "-1": 3.86}, "formation_energy_with_fermi_level_in_mid_gap_eV": 2.68, "growth_for_these_energies": {"favours_the_defect": "most", "chemical_potentials_from_elements_at_0_K_eV": {"Au": -0.02}, "in_equilibrium_with": ["the phases into which the crystal would decompose, in its place", "elemental Si", "solid Au₄Si from OQMD"]}, "unpaired_electrons": {"+1": 0, "0": 1, "-1": 0}}, "bader_charges": {"method": "Bader's partition of r²SCAN's density in our DFT code, on VASP's structures and spins, in units of e. They are usually much smaller than formal charges.", "doubt": "For this defect, or for many in silicon, our DFT code warned of the partition, or left some electrons in basins without a nucleus. So all these charges may be far off.", "by_the_cell's_charge": {"+1": {"guest": -0.8, "nearest_neighbours": [{"element": "Ge", "count": 1, "mean_charge": -0.33, "in_the_perfect_crystal": -0.38}, {"element": "Si", "count": 5, "mean_charge": 0.14, "in_the_perfect_crystal": 0.12}]}, "0": {"guest": -0.69, "nearest_neighbours": [{"element": "Ge", "count": 2, "mean_charge": -0.34, "in_the_perfect_crystal": -0.38}, {"element": "Si", "count": 8, "mean_charge": 0.13, "in_the_perfect_crystal": 0.11}]}, "−1": {"guest": -1.21, "nearest_neighbours": [{"element": "Ge", "count": 1, "mean_charge": -0.31, "in_the_perfect_crystal": -0.38}, {"element": "Si", "count": 3, "mean_charge": 0.42, "in_the_perfect_crystal": 0.09}]}}}, "second_code": {"method": "Our DFT code repeated the stable states in r²SCAN as single points on VASP's structures and spins, with its own PAW files and its own energies of the elements. It then searched each for a lower electronic state, with the spin free and the atoms held. The structures, the band edges, any change in a larger supercell and any hydrogen-like estimate are taken from the first calculation, so those aren't checked.", "levels_above_valence_band": {"(+1/0)": {"VASP_eV": 0.74, "dft_eV": 0.74, "difference_as_percent_of_the_gap": 0.3}, "(0/−1)": {"VASP_eV": 0.9, "dft_eV": 0.91, "difference_as_percent_of_the_gap": 0.5}}, "formation_energy_from_the_elements_in_mid_gap": {"VASP_eV": 2.67, "dft_eV": 2.66, "difference_as_percent": -0.4}, "search_by_charge": {"+1": "It found no state more than 0.05 eV lower.", "0": "It found no state more than 0.05 eV lower.", "−1": "It found no state more than 0.05 eV lower."}}, "g0w0": {"method": "Our DFT code ran G₀W₀ from r²SCAN, without spin–orbit coupling, on the host's own cell, with a k-mesh of 4×4×3, and on the defect's closed shells, with the supercell's 48 sites and one k-point. A closed shell's quasiparticle gives the level with the atoms held, and our own code corrects that for the cell's size, taking its charge as a point. VASP's energy of the relaxation that follows is added where an electron leaves, and subtracted where one arrives. A level that takes several electrons at once is the mean of its steps. These levels weren't converged in the cell's size or checked against measurements, and a d or f level can depend strongly on the functional from which G₀W₀ starts.", "host's_gap_eV": 1.05, "levels": {"(+1/0)": {"r²SCAN's_level_as_percent_of_HSE06's_gap": 80, "G₀W₀'s_level_above_its_valence_band_eV": 0.78, "as_percent_of_its_gap": 74, "steps": [{"from_charge": 1, "to_charge": 0, "G₀W₀'s_level_with_the_atoms_held_eV": 0.83, "r²SCAN's_relaxation_energy_eV": 0.02, "change_in_a_larger_supercell_eV": -0.03}]}, "(0/−1)": {"r²SCAN's_level_as_percent_of_HSE06's_gap": 98, "G₀W₀'s_level_above_its_valence_band_eV": 0.88, "as_percent_of_its_gap": 84, "steps": [{"from_charge": -1, "to_charge": 0, "G₀W₀'s_level_with_the_atoms_held_eV": 0.41, "r²SCAN's_relaxation_energy_eV": 0.34, "change_in_a_larger_supercell_eV": 0.13, "doubt": "The guest has a host atom's site at a charge of −1 but not at 0, so this relaxation energy includes that rearrangement."}]}}}}, "HSE06": {"method": {"name": "HSE06 supercell at one k-point, with the atoms relaxed from where r²SCAN left them after a search in PBEsol, and corrected for its size, with r²SCAN's changes of energy in a larger supercell of 96 atoms at four k-points", "program": "Our DFT code, after the semilocal runs in VASP 6.6.1, with our own scripts for the search, the relaxations and the size correction", "known_error": "As it's run here, against 9 measured levels of interstitials (all in Si or Ge), this method was 0.13 eV off on average, or 12% of the gap (28% at worst), where guessing mid-gap is 26% off. Any that it didn't find in the gap (2) count as at its edge. That missed our pass mark, since it lacked over a fifth of the levels. It gave no value for 1 more. As it's run here, against 33 measured levels of 4d and 5d metals on a site (21 in Si or Ge), this method was 0.12 eV off on average, or 10% of the gap (32% at worst), and mostly too high, where guessing mid-gap is 26% off. Any that it didn't find in the gap (6) count as at its edge. That passed our mark. For impurities of all sorts it missed our pass mark in Ge, since it lacked over a fifth of the levels and it often mistook the change from one guest to another: 30 levels were 24% of the gap off on average, and mostly too high. The tests of the method as it's run here weren't blind: the calculation, and our rules for which values count, were refined after results on those cases had been seen, though nothing was fitted to them."}, "values": {"host_band_gap_eV": 0.91, "stable_charges": [1, 0, -1], "transition_levels": [{"charges": "+1/0", "above_valence_band_eV": 0.76, "below_conduction_band_eV": 0.15, "doubt": "One of its states may have a widely spread carrier, so it is less sure"}, {"charges": "0/-1", "above_valence_band_eV": 0.83, "below_conduction_band_eV": 0.09, "doubt": "One of its states may have a widely spread carrier, so it is less sure"}]}}, "DD-RSH-CAM": {"method": {"name": "DD-RSH-CAM supercell at one k-point, with the atoms relaxed from where r²SCAN left them after a search in PBEsol, and corrected for its size, with r²SCAN's changes of energy in a larger supercell of 96 atoms at four k-points", "program": "Our DFT code, after the semilocal runs in VASP 6.6.1, with our own scripts for the search, the relaxations and the size correction", "known_error": "As it's run here, against 9 measured levels of interstitials (all in Si or Ge), this method was 0.23 eV off on average, or 20% of the gap (54% at worst), and mostly too high, where guessing mid-gap is 26% off. Any that it didn't find in the gap (2) count as at its edge. That missed our pass mark, since it lacked over a fifth of the levels. It gave no value for 1 more. As it's run here, against 31 measured levels of 4d and 5d metals on a site (21 in Si or Ge), this method was 0.17 eV off on average, or 13% of the gap (32% at worst), and mostly too high, where guessing mid-gap is 25% off. Any that it didn't find in the gap (6) count as at its edge. That passed our mark. It gave no value for 2 more. For impurities of all sorts it missed our pass mark in Ge, since it lacked over a fifth of the levels and it often mistook the change from one guest to another: 30 levels were 23% of the gap off on average, and mostly too high. The tests of the method as it's run here weren't blind: the calculation, and our rules for which values count, were refined after results on those cases had been seen, though nothing was fitted to them."}, "values": {"host_band_gap_eV": 0.86, "stable_charges": [1, 0, -1], "transition_levels": [{"charges": "+1/0", "above_valence_band_eV": 0.68, "below_conduction_band_eV": 0.19}, {"charges": "0/-1", "above_valence_band_eV": 0.81, "below_conduction_band_eV": 0.06}], "capture_of_a_carrier": {"charge_before": 0, "captures": "hole", "zero_phonon_line_eV": 0.68, "relaxation_energy_eV": 0.1, "mean_phonon_energy_meV": 19, "huang_rhys_factor": null, "classical_barrier_to_nonradiative_capture_eV": 0.81, "emission_peak_if_radiative_eV": 0.58, "emission_width_at_300_K_eV": 0.17}}}}, "formation_energy_from_the_elements_in_mid_gap": {"about": "The guest comes from its element at 0 K, and any atom that it replaces returns to its own, so no compound limits their chemical potentials. The Fermi level is in the middle of HSE06's gap, and each method has its own lowest charge there. The elements have r²SCAN's structures and magnetic orders in each method, but for weak moments and moves worth under 0.05 eV, and any change that r²SCAN found in a larger supercell is added in each. Unless it's noted otherwise, the r²SCAN and rev-vdW-DF2 values are VASP's, shifted by our DFT code's difference from it on single points in r²SCAN. The HSE06 value comes from the same code and supercells as its levels, with no dispersion forces. The rev-vdW-DF2 value comes from single points in VASP on r²SCAN's structures and spins, at each charge within 0.5 eV of the lowest in r²SCAN. HSE06's and rev-vdW-DF2's formation energies haven't been checked against measurements.", "r²SCAN": {"program": "VASP, shifted towards our DFT code", "charge": 1, "energy_eV": 2.66}, "HSE06": {"program": "our DFT code", "charge": 1, "energy_eV": 2.68, "by_charge_with_fermi_level_at_valence_band_top_eV": {"+1": 2.22, "0": 2.99, "−1": 3.81}}, "rev-vdW-DF2": {"program": "VASP, shifted towards our DFT code", "charge": 1, "energy_eV": 2.68}, "agreement": {"on_the_sign": "they agree", "spread_eV": 0.02, "spread_as_percent_of_the_mean_size": 1}}, "explaining_quantities": {"about": "These are for the first supercell, and the charges that came out stable, except those whose energy is only an estimate. Each functional relaxes from the last one's structure, and stops once it's predicted to gain under 8 meV more (16 in r²SCAN, after its first step), so distances may be a few hundredths of an Å off its own minimum, or still the last one's. One k-point can split bonds that should be equal, by as much as 6% for a soft centre in a narrow gap, and so a splitting of that size doesn't show a real distortion. A guest's move off its site may be false too. Orbitals are Kohn–Sham ones at the supercell's one k-point, which misses the band edges, and count from that functional's own valence-band top with no correction for the cell's charge, so they aren't transition levels. The nearest atoms needn't all be bonded.", "host_band_edges_on_r²SCAN's_structure_with_the_mean_potentials_aligned": {"r²SCAN": {"valence_band_top_eV": 0.0, "conduction_band_bottom_eV": 0.57}, "HSE06": {"valence_band_top_eV": -0.23, "conduction_band_bottom_eV": 0.69}}, "host_static_permittivity_in_r²SCAN_principal_values": [12.4, 12.4, 12.4], "r²SCAN": {"moments_and_shares": "within VASP's atomic spheres", "by_charge": {"+1": {"nearest_atoms_Å": {"Si": [2.41, 2.44, 2.44, 2.49, 2.51], "Ge": [2.58]}, "largest_move_of_a_host_atom_Å": 0.23, "the_cell's_moment_μB": 0, "highest_filled_orbital": {"eV": -0.26, "percent_on_the_guest": 2}, "lowest_empty_orbital": {"eV": 0.68, "percent_on_the_guest": 25}}, "0": {"no_atom_moved_in_this_functional": true, "nearest_atoms_Å": {"Si": [2.46, 2.51, 2.51, 2.52, 2.71, 2.72, 2.8, 2.83], "Ge": [2.8, 2.91]}, "largest_move_of_a_host_atom_Å": 0.2, "the_cell's_moment_μB": 1, "moment_on_the_guest_μB": 0.13, "highest_filled_orbital": {"eV": 0.44, "percent_on_the_guest": 29}, "lowest_empty_orbital": {"eV": 0.6, "percent_on_the_guest": 29}}, "-1": {"nearest_atoms_Å": {"Si": [2.3, 2.34, 2.48], "Ge": [2.64, 2.8]}, "largest_move_of_a_host_atom_Å": 1.92, "the_cell's_moment_μB": 0, "highest_filled_orbital": {"eV": 0.09, "percent_on_the_guest": 14}, "lowest_empty_orbital": {"eV": 1.1, "percent_on_the_guest": 4}}}}, "HSE06": {"moments_and_shares": "Hirshfeld's and Voronoi's, in our DFT code", "by_charge": {"+1": {"nearest_atoms_Å": {"Si": [2.42, 2.44, 2.45, 2.49, 2.51], "Ge": [2.58]}, "largest_move_of_a_host_atom_Å": 0.23, "the_cell's_moment_μB": 0, "highest_filled_orbital": {"eV": -0.29, "percent_on_the_guest": 2}, "lowest_empty_orbital": {"eV": 1.09}}, "0": {"nearest_atoms_Å": {"Si": [2.45, 2.51, 2.51, 2.52, 2.73, 2.74, 2.81, 2.84], "Ge": [2.8, 2.9]}, "largest_move_of_a_host_atom_Å": 0.19, "the_cell's_moment_μB": 1, "moment_on_the_guest_μB": 0.14, "highest_filled_orbital": {"eV": 0.63, "percent_on_the_guest": 13}, "lowest_empty_orbital": {"eV": 1.01, "percent_on_the_guest": 13}}, "-1": {"nearest_atoms_Å": {"Si": [2.3, 2.33, 2.48], "Ge": [2.65, 2.81]}, "largest_move_of_a_host_atom_Å": 1.9, "the_cell's_moment_μB": 0, "highest_filled_orbital": {"eV": 0.06, "percent_on_the_guest": 8}, "lowest_empty_orbital": {"eV": 1.47, "percent_on_the_guest": 2}}}}, "DD-RSH-CAM": {"moments_and_shares": "Hirshfeld's and Voronoi's, in our DFT code", "by_charge": {"+1": {"nearest_atoms_Å": {"Si": [2.42, 2.45, 2.45, 2.5, 2.51], "Ge": [2.58]}, "largest_move_of_a_host_atom_Å": 0.23, "the_cell's_moment_μB": 0, "highest_filled_orbital": {"eV": -0.29, "percent_on_the_guest": 1}, "lowest_empty_orbital": {"eV": 1.07, "percent_on_the_guest": 10}}, "0": {"nearest_atoms_Å": {"Si": [2.46, 2.51, 2.51, 2.52, 2.73, 2.74, 2.81, 2.84], "Ge": [2.8, 2.89]}, "largest_move_of_a_host_atom_Å": 0.19, "the_cell's_moment_μB": 1, "moment_on_the_guest_μB": 0.12, "highest_filled_orbital": {"eV": 0.58, "percent_on_the_guest": 12}, "lowest_empty_orbital": {"eV": 1.0, "percent_on_the_guest": 12}}, "-1": {"nearest_atoms_Å": {"Si": [2.3, 2.35, 2.49], "Ge": [2.66, 2.82]}, "largest_move_of_a_host_atom_Å": 1.91, "the_cell's_moment_μB": 0, "highest_filled_orbital": {"eV": 0.04, "percent_on_the_guest": 7}, "lowest_empty_orbital": {"eV": 1.4, "percent_on_the_guest": 2}}}}}, "structure": {"host": {"relaxed_in": "r²SCAN", "relaxed_by": "our DFT code", "cell": {"a": 3.886, "c": 5.493}, "sites": [["Ge", "1a", 0, 0, 0], ["Si", "1c", 0.5, 0.5, 0.5], ["Si", "2g", 0, 0.5, 0.2549]], "starting_structure": "an ordered model of a disordered alloy, made by putting other elements into a structure from the Materials Project or the Crystallography Open Database and relaxing it with the learned potential PET-OMat"}, "defect_in_r²SCAN": {"supercell_vectors_Å": [[-3.886, -7.771, -5.493], [3.886, -7.771, 5.493], [-7.771, 3.886, 5.493]], "the_16_nearest_atoms_from_the_guest_by_charge_Å": {"+1": [["Si", -0.01, 1.42, -1.95], ["Si", 2.09, -0.71, 1.04], ["Si", -2.12, -0.72, 0.97], ["Si", 2.05, 1.35, -0.43], ["Si", -2.07, 1.33, -0.48], ["Ge", -0.02, -0.72, 2.48], ["Si", -0.01, -2.51, -1.73], ["Si", 1.96, -2.59, -0.39], ["Ge", -0.01, -0.61, -3.22], ["Si", -2.0, -2.63, -0.43], ["Si", -1.97, 3.22, 0.91], ["Si", 1.94, 3.26, 0.94], ["Ge", -0.02, 3.19, 2.3], ["Si", -0.01, 1.29, 3.74], ["Si", 3.92, 1.28, -1.81], ["Si", -3.96, 1.24, -1.83]], "0": [["Si", -2.02, 0.0, 1.41], ["Si", 2.11, 0.03, 1.37], ["Si", 0.09, -2.01, -1.5], ["Si", 0.07, 2.02, -1.5], ["Si", -1.88, -1.96, -0.05], ["Si", -1.89, 1.96, -0.04], ["Ge", 0.06, 0.02, 2.8], ["Si", 2.03, -1.93, -0.05], ["Si", 2.03, 1.96, -0.08], ["Ge", 0.08, 0.0, -2.9], ["Si", -1.84, -3.88, 1.29], ["Si", -3.8, -1.94, -1.4], ["Si", -3.8, 1.94, -1.41], ["Si", -1.86, 3.9, 1.29], ["Si", 2.0, 3.88, 1.25], ["Si", 2.02, -3.86, 1.27]], "-1": [["Si", -1.96, 0.14, 1.19], ["Si", 1.8, 0.16, -1.48], ["Si", 2.23, 0.17, 1.07], ["Ge", 0.27, -1.89, -1.82], ["Ge", 0.27, 2.13, -1.8], ["Si", -1.77, -1.81, 2.41], ["Si", -1.75, 2.11, 2.39], ["Si", 2.2, -1.79, 2.35], ["Si", -3.7, 0.12, -0.35], ["Si", 0.27, -3.74, -0.33], ["Si", 2.21, 2.12, 2.35], ["Si", -1.69, -1.82, -3.17], ["Si", 0.24, 4.02, -0.34], ["Si", -1.69, 2.08, -3.15], ["Ge", 0.24, -1.78, 3.73], ["Si", 4.15, 0.18, -0.3]]}}}, "notes": {"on all the methods": ["Charges from +3 to −1 were calculated, in a supercell of 48 atoms whose images lie 10.3 Å apart. There, at one mean-value k-point, away from Γ, VASP relaxed 60 defect structures with PBEsol, and then, with r²SCAN, the best at each charge that the defect held. A relaxation stops, often at its first step in the second functional, once it is predicted to gain under 4 meV more in the first or 8 meV in the second (16 after its first step), and that gain is counted. One that runs out of steps may have up to 50 meV left. The size correction (after Kumagai and Oba) uses a static permittivity of 12.4. Of the structures in PBEsol, 36 began from random places, at charges of +1, 0 and −1. Where PBEsol left other forms near the best there, the lowest few were relaxed in r²SCAN too. Last, two in PBEsol began from the best structure of a nearby charge. That stage, with its finds carried to nearby charges, lowered the first supercell's own state by 0.11 eV at +1 and 0.39 eV at −1.", "Only its likeliest places and some random ones were calculated, so a lower one may have been missed.", "A guest that takes a host atom's site, and leaves that atom between the others, can count as this defect too, but the search often misses such forms. The values aren't compared with those of the two as separate defects, which may cost less.", "At a charge of −1 it has in effect taken one Si's site in the first supercell, so the atom without a site is the host's.", "Only the nearest neighbours are listed, so longer bonds may be left out.", "Every value leaves out spin–orbit coupling, which in r²SCAN narrows the host's gap by 0.04 eV (7%). It is strong in the 5d shell of Au, so any level or spin that involves that shell is less sure.", "The host was relaxed with its symmetry kept. On a coarser k-mesh that both codes took, VASP's gap with the supercell's PAW files differs from our DFT code's in HSE06 by +0.010 eV (+1.1%), and in DD-RSH-CAM by +0.031 eV (+3.5%).", "DD-RSH-CAM's share of exact exchange comes from the electronic permittivity in r²SCAN, and wasn't made self-consistent. Fitted to the screening in the random-phase approximation on r²SCAN's bands, its inverse range is 1.23 Å⁻¹.", "The search can still miss a lower structure. In 91 settled defects of a random sample, twelve further random starting structures at each charge that they held lowered the least energy at some Fermi level by over 0.1 eV in 11, in r²SCAN's first supercell. The median of those falls was 0.4 eV (17% of the gap), and the largest 1.9 eV. Counting unstable charges too, 27 of 424 states fell by over 0.1 eV. This record's values include no such further random structures.", "At a charge of +1 and −1, the stage with random starts replaced the search's earlier state, for a gain of under 0.5 eV. That earlier state didn't go on to any larger supercell or hybrid, where it could be the lower. ", "To scale any error here, 0.1 eV is 11% of this crystal's gap in HSE06. The tests and other runs of ours that the methods' notes cite mostly used earlier builds of the programs."], "on r²SCAN": ["Aligned by the mean electrostatic potential, HSE06's valence-band top lies 0.23 eV below r²SCAN's, and its conduction-band bottom 0.12 eV above r²SCAN's, whose gap is 0.57 eV with the supercell's settings. Unless it is said below, a deep level stays put while those edges move, so its depth changes by that edge's shift.", "With r²SCAN, VASP also relaxed the states that are stable or nearly so in a larger supercell, of 96 atoms whose images lie 13.5 Å apart, and corrected them likewise. That changed their energies by −0.02 eV at +1, −0.04 eV at 0 and +0.08 eV at −1. In that cell they and the perfect crystal were last relaxed with four k-points in place of one, which by itself changed their energies by up to 0.08 eV. The results include those changes, while the structures and the relaxation that follows a capture are the first cell's. Any other charge takes the change of the nearest one that was repeated. Counting from the valence-band top, the first cell alone gave (+1/0) at 0.76 eV; (0/−1) at 0.77 eV. A still larger cell might move (0/−1) by up to as much again, either way.", "At a charge of +1, it has 5 Si at 2.41 to 2.51 Å and 1 Ge at 2.58 Å. At a charge of 0, with one unpaired electron and 32% of the atoms' spin on one Au, it has 8 Si at 2.46 to 2.83 Å and 2 Ge at 2.80 to 2.91 Å. At a charge of −1, it has 3 Si at 2.30 to 2.48 Å and 1 Ge at 2.64 Å, and one Si atom has moved 1.9 Å away from it.", "These energies put the crystal 8 meV per atom above its competing phases of other formulas, which is within the functional's error, so it is taken as level with them, which narrows the chemical potentials' range or fixes them. From its element at 0 K, whatever else that would form, it costs 0.02 eV less.", "At a charge of 0 the defect can capture a hole from the valence-band top, which frees 0.74 eV. Its luminescence isn't settled, since in one parabola the forces would account for under half of the relaxation within the cell (as where a bond forms or breaks, or more rarely where one k-point sets the two states' unlike orientations apart in energy). The atoms then move, by 10.2 amu^½ Å in mass-weighted distance. Any error in HSE06's gap passes into these energies.", "Where Au has a partly filled d or f shell, its levels are less sure, since r²SCAN misplaces such a shell.", "The level (0/−1) lies inside r²SCAN's own conduction band, and would leave the gap if it moved with that edge to HSE06's. The level (0/−1) lies so near the conduction-band bottom that the charge −1 may not be stable. The charge 0 is stable by only 0.08 eV, which is within this method's error, so it may not be stable at all.", "The chemical potentials rest on energies at 0 K in r²SCAN, by our DFT code, of the elements, the host and any competing phases, each relaxed within its symmetry and searched for lower magnetic states in small cells. Those phases were picked from lists of known and predicted crystals by earlier calculations and learned potentials' estimates, so one may have been missed. Unmeasured cells that seem to be only the host with a little of the guest weren't counted.", "The potentials depend on a compound of which our lists have no measured structure. If it isn't really so stable, the defect would usually cost less."], "on HSE06": ["Our DFT code then relaxed the perfect cell and three of the defect's structures in HSE06, on the same lattice. The perfect cell's atoms hardly moved. The valence-band top and the gap of 0.91 eV are HSE06's by our DFT code for the crystal's own cell, whose atoms were relaxed likewise, but on a k-mesh and with its symmetry kept. That narrowed the gap by 0.01 eV.", "A carrier is widely spread in the hybrid. Such an electron's level is less sure, and for interstitial 3d metals in Si has come out too shallow.", "At each structure's end our DFT code searched for a lower electronic state, with the net spin free. The atoms were held in that search, so it can miss a state that is lower only once they have moved. For the states that count it found none more than 0.03 eV lower.", "With r²SCAN, VASP also relaxed the states that are stable or nearly so in a larger supercell, of 96 atoms whose images lie 13.5 Å apart, and corrected them likewise. That changed their energies by −0.02 eV at +1, −0.04 eV at 0 and +0.08 eV at −1. In that cell they and the perfect crystal were last relaxed with four k-points in place of one, which by itself changed their energies by up to 0.08 eV. HSE06 wasn't run in that cell, and its energies at those charges are given the same changes. A still larger cell might move a level by up to as much again, either way. Any other charge takes the change of the nearest one that was repeated.", "As the Fermi level rises through the gap, the defect's charge goes from +1 to 0, then −1. (+1/0) lies 0.76 eV above the valence-band top and 0.15 eV below the conduction-band bottom. (0/−1) lies 0.83 eV above the valence-band top and 0.09 eV below the conduction-band bottom.", "Counting from the valence-band top, the study from r²SCAN's energies, in HSE06's gap of 0.92 eV on r²SCAN's structure, has (+1/0) at 0.74 eV; (0/−1) at 0.90 eV.", "At a charge of +1, it has 5 Si at 2.42 to 2.51 Å and 1 Ge at 2.58 Å. At a charge of 0, with one unpaired electron, it has 8 Si at 2.45 to 2.84 Å and 2 Ge at 2.80 to 2.90 Å. At a charge of −1, it has 3 Si at 2.30 to 2.48 Å and 1 Ge at 2.65 Å, and one Si atom has moved 1.9 Å away from it.", "The defect's own relaxation in HSE06 gained 0.01 eV at +1, 0.00 eV at 0 and 0.01 eV at −1. At a charge of 0 a carrier has a wide orbital, which in so small a cell gains up to 0.13 eV too much by exchange with itself, so it may be bound that much less.", "The following capture's numbers are only for information, and aren't settled, since a carrier has a wide orbital, which so small a cell confines. At a charge of 0 the defect can capture a hole from the valence-band top, which frees 0.76 eV. The atoms then move, by 10.5 amu^½ Å in mass-weighted distance, and give 0.16 eV to phonons, so the emission peaks at 0.60 eV. By the forces that set off that motion, the phonons' mean energy is 15 meV, and so the Huang–Rhys factor is 11. That makes the band 0.11 eV wide at half its height in the cold, and 0.22 eV at 300 K. The two states' parabolas cross 0.56 eV up, which is the classical barrier to capture without light. Any error in HSE06's gap passes into these energies.", "Where Au has a partly filled d or f shell, its levels are less sure, since its starting structures and spins come from semilocal functionals, and a hybrid too can misplace such a shell.", "The charge 0 is stable by only 0.03 eV, which is within this method's error, so it may not be stable at all. The level (0/−1) lies so near the conduction-band bottom that the charge −1 may not be stable."], "on DD-RSH-CAM": ["Our DFT code then relaxed the perfect cell and three of the defect's structures in DD-RSH-CAM, on the same lattice. The perfect cell's atoms hardly moved. The valence-band top and the gap of 0.86 eV are DD-RSH-CAM's by our DFT code for the crystal's own cell, whose atoms were relaxed likewise, but on a k-mesh and with its symmetry kept. That narrowed the gap by 0.03 eV. DD-RSH-CAM's share of exact exchange falls from 100% at short range to 8% at long range, which is the inverse of the crystal's electronic permittivity, and is half way between at 0.4 Å.", "At each structure's end our DFT code searched for a lower electronic state, with the net spin free. The atoms were held in that search, so it can miss a state that is lower only once they have moved. For the states that count it found none more than 0.03 eV lower.", "With r²SCAN, VASP also relaxed the states that are stable or nearly so in a larger supercell, of 96 atoms whose images lie 13.5 Å apart, and corrected them likewise. That changed their energies by −0.02 eV at +1, −0.04 eV at 0 and +0.08 eV at −1. In that cell they and the perfect crystal were last relaxed with four k-points in place of one, which by itself changed their energies by up to 0.08 eV. DD-RSH-CAM wasn't run in that cell, and its energies at those charges are given the same changes. A still larger cell might move a level by up to as much again, either way. Any other charge takes the change of the nearest one that was repeated.", "As the Fermi level rises through the gap, the defect's charge goes from +1 to 0, then −1. (+1/0) lies 0.68 eV above the valence-band top and 0.19 eV below the conduction-band bottom. (0/−1) lies 0.81 eV above the valence-band top and 0.06 eV below the conduction-band bottom.", "Counting from the valence-band top, the study from r²SCAN's energies, in HSE06's gap of 0.9 eV, has (+1/0) at 0.74 eV; (0/−1) at 0.90 eV. That puts (+1/0) 0.19 eV and (0/−1) 0.02 eV below HSE06's conduction-band bottom.", "At a charge of +1, it has 5 Si at 2.42 to 2.51 Å and 1 Ge at 2.58 Å. At a charge of 0, with one unpaired electron, it has 8 Si at 2.46 to 2.84 Å and 2 Ge at 2.80 to 2.89 Å. At a charge of −1, it has 3 Si at 2.30 to 2.49 Å and 1 Ge at 2.66 Å, and one Si atom has moved 1.9 Å away from it.", "The defect's own relaxation in DD-RSH-CAM gained 0.01 eV at +1, 0.00 eV at 0 and 0.02 eV at −1.", "At a charge of 0 the defect can capture a hole from the valence-band top, which frees 0.68 eV. The atoms then move, by 10.6 amu^½ Å in mass-weighted distance, and give 0.10 eV to phonons, so the emission peaks at 0.58 eV. By the forces that set off that motion, the phonons' mean energy is 19 meV. That makes the band 0.10 eV wide at half its height in the cold, and 0.17 eV at 300 K. The two states' parabolas cross 0.81 eV up, which is the classical barrier to capture without light. Any error in DD-RSH-CAM's gap passes into these energies. Stiff modes rule the phonons' mean energy, and far softer ones the atoms' motion, so that Huang–Rhys factor can't be trusted. This isn't the light of a transition within Au's own d or f shells, which wasn't calculated. This hybrid's light, as it's calculated here, wasn't checked against measurement. This capture's relaxation rests on one k-point in the first supercell, and has no usable check on more. ", "Where Au has a partly filled d or f shell, its levels are less sure, since its starting structures and spins come from semilocal functionals, and a hybrid too can misplace such a shell.", "The charge 0 is stable by only 0.07 eV, which is within this method's error, so it may not be stable at all. The level (0/−1) lies so near the conduction-band bottom that the charge −1 may not be stable."]}, "run_times": ["HSE06 single point, with a search for lower states, in our DFT code, 2 runs (48 to 49 atoms): 51 to 103 s each on 8 vCPUs (Intel Xeon).", "HSE06 relaxation, with a search for lower states, in our DFT code, 5 runs (48 to 49 atoms): 117 to 419 s each on 8 vCPUs (AMD EPYC, Intel Xeon).", "HSE06 band edges of the host in our DFT code, 2 runs (4 atoms): 7 to 33 s each on 16 vCPUs (Intel Xeon).", "HSE06 relaxation of the host's own cell in our DFT code (4 atoms): 11 s on 8 vCPUs (Intel Xeon).", "DD-RSH-CAM single point, with a search for lower states, in our DFT code, 2 runs (48 to 49 atoms): 75 to 131 s each on 8 vCPUs (AMD EPYC, Intel Xeon).", "DD-RSH-CAM relaxation, with a search for lower states, in our DFT code, 5 runs (48 to 49 atoms): 64 to 380 s each on 8 vCPUs (AMD EPYC, Intel Xeon).", "DD-RSH-CAM band edges of the host in our DFT code, 2 runs (4 atoms): 8 to 38 s each on 16 vCPUs (Intel Xeon).", "DD-RSH-CAM relaxation of the host's own cell in our DFT code (4 atoms): 11 s on 8 vCPUs (AMD EPYC).", "HSE06 single point of a reference in our DFT code (1 atoms): 9 s on 8 vCPUs (AMD EPYC).", "r²SCAN single point, with a search for lower states, in our DFT code, 4 runs (48 to 49 atoms): 33 to 42 s each on 8 vCPUs (AMD EPYC, Intel Xeon).", "r²SCAN single point of a reference in our DFT code (1 atoms): 3 s on 8 vCPUs (AMD EPYC).", "G₀W₀ of the host in our DFT code (4 atoms): 34 s on 16 vCPUs (Intel Xeon).", "G₀W₀ of a doped supercell in our DFT code, 2 runs (49 atoms): 56 to 57 s each on 16 vCPUs (Intel Xeon)."]}